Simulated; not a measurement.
{"formula": "Sr2BiV3O11", "space_group": "P-1", "property": "surface energy and band edges", "of": {"face": "(1 0 -1)", "termination": "O, with O at 0.21 Å, O at 0.43 Å, SrO at 0.83 Å, SrVO at 1.02 Å, BiVO2 at 1.66 Å and V at 2.04 Å beneath it as cut"}, "method": {"name": "r²SCAN on a slab, with HSE06 for the band edges that are marked so", "program": "dft", "known_error": "In our tests on ten faces, ionisation energies were on average 0.4 eV off in HSE06 and 0.8 in r²SCAN, and up to 1.1 and 1.7 too low (MgO), and seven faces' affinities 0.3 and 0.4 eV off on average, and up to 0.9 and 1.2; the surface energy is untested."}, "notes": ["The band edges are the crystal's own, and leave out the face's states in the gap.", "The cut breaks 12.3 Sr–O (2.47 to 2.76 Å) and 2.5 Bi–O (2.36 Å) bonds per nm², for the two new faces together.", "The slab is bare and stoichiometric. A learned potential (PET-OMat) chose its cut and starting positions, from which r²SCAN relaxed it, with its middle held. A reconstruction may have been missed."], "values": {"surface_energy_J_per_m2": 0.53, "ionisation_energy_eV": 6.95, "electron_affinity_eV": 3.9, "ionisation_energy_hse06_eV": 7.52, "electron_affinity_hse06_eV": 3.47, "gap_at_face_eV": 2.91, "filled_surface_states_above_valence_top_eV": 0.14, "tensile_surface_stress_averaged_over_directions_N_per_m": 0.4, "outer_atoms_move_out_from_slab_middle_A": {"O": 0.0}}, "structure": {"cell": {"a": 6.984, "b": 7.009, "c": 10.225, "alpha": 98.87, "beta": 95.76, "gamma": 92.54}, "sites": [["Sr", "2i", 0.147, 0.2543, 0.4761], ["Sr", "2i", 0.1583, 0.6079, 0.8646], ["Bi", "2i", 0.3468, 0.076, 0.1406], ["V", "2i", 0.1392, 0.1114, 0.8351], ["V", "2i", 0.3423, 0.7634, 0.5391], ["V", "2i", 0.3683, 0.5769, 0.237], ["O", "2i", 0.0451, 0.0578, 0.2327], ["O", "2i", 0.084, 0.2584, 0.9726], ["O", "2i", 0.1634, 0.4655, 0.2633], ["O", "2i", 0.1861, 0.9139, 0.489], ["O", "2i", 0.2002, 0.2576, 0.7301], ["O", "2i", 0.1998, 0.6041, 0.5986], ["O", "2i", 0.3276, 0.7493, 0.1375], ["O", "2i", 0.3285, 0.9719, 0.8927], ["O", "2i", 0.4686, 0.1264, 0.3506], ["O", "2i", 0.4734, 0.6596, 0.4055], ["O", "2i", 0.4926, 0.4026, 0.1561]], "relaxed_in": "r²SCAN", "starting_structure": "a calculated one from the Materials Project", "slab": {"atoms": 102, "thickness_A": 18.1, "surface_cell": {"a": 7.01, "b": 11.79, "gamma": 99.2}}}, "ground_state": {"method": "r²SCAN", "program": "dft", "energy_above_hull_meV_per_atom": 0, "magnetic_order": "none"}, "notes_on_the_results": {"notes": ["The values leave out spin–orbit coupling, which takes the crystal's gap from 3.05 to 2.96 eV, and can move both band edges.", "The remaining notes are on the crystal's structure and ground state.", "Without spin–orbit coupling, a wide gap in r²SCAN of an oxide of Bi is typically within about 10% of the measured edge of absorption."]}, "run_times": {"this_property": ["The learned potential PET-OMat, first guess at the structure, which DFT may not use (34 atoms): 16 s on 4 vCPUs (AMD EPYC).", "The learned potential PET-OMat, screening and relaxations of candidate slabs, 4 runs: from 2.7 min (at most 128 atoms, 1 face) to 13 min (at most 128 atoms, 12 faces) on 16 vCPUs (AMD EPYC), summing to 26 min.", "r²SCAN relaxation in a fixed cell, 8 runs (cell with vacuum): from 43 s (68 atoms, 6 k-points, 7 steps) to 88 s (102 atoms, 6 k-points, 8 steps) on 16 vCPUs (AMD EPYC), summing to 8.1 min.", "r²SCAN single point, 15 runs: from 9 s (68 atoms, 4 k-points, cell with vacuum) to 48 s (102 atoms, 6 k-points, cell with vacuum) on 16 vCPUs (AMD EPYC), summing to 6.2 min.", "r²SCAN single point with band energies, 5 runs: from 7 s (34 atoms, 18 k-points, bands at 1 k-point) to 1.7 min (102 atoms, 6 k-points, bands at 17 k-points, cell with vacuum) on 16 vCPUs (AMD EPYC), summing to 5.9 min.", "r²SCAN single point with band energies (34 atoms, 12 k-points, bands at 1 k-point): 27 s on 4 vCPUs (Intel Xeon).", "HSE06 single point with band energies (34 atoms, 12 k-points, bands at 2 k-points): 36 s on 16 vCPUs (AMD EPYC).", "HSE06 single point, 4 runs (68 atoms, 4 k-points, cell with vacuum): 82 s to 2.2 min each on 16 vCPUs (AMD EPYC), summing to 6.9 min.", "Together these used 14 vCPU-hours.", "These runs were for 4 cuts of its faces together."]}}